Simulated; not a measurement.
{"property": "adsorption energy", "adsorbate": "NH3", "adsorbate_name": "ammonia", "adsorbate_formula": "H3N", "surface": "TiN(111), with a full layer of F in the places of the next N", "series": ["Adsorption of the hydrides of C, N, O and F on TiN(111), with a full layer of F in the places of the next N, changing the element", "Adsorption of NHx on TiN(111), with a full layer of F in the places of the next N, changing the number of H", "Adsorption of NH3 on TiN(111), changing how the surface is ended"], "definition": "The energy of the slab with one adsorbate, less those of the relaxed clean slab and the free adsorbate, so that a negative one means binding. It has no zero-point, thermal or spin–orbit term.", "method": "Plane-wave PAW DFT, with a dipole correction and Gaussian smearing of 0.2 eV, extrapolated to none. r²SCAN+rVV10 relaxed the slabs at a cutoff of 570 eV with a shifted 2×2 mesh, and their energies are single points with a shifted 3×3 mesh. rev-vdW-DF2 and vdW-DF2 each relaxed the lowest structure and its references again, with no search of its own (so a looser form may be lower in it) and with the slab scaled to its own lattice, at 510 eV (570 for vdW-DF2). The free adsorbate is in a box, at Γ with 0.01 eV of smearing. The DFT code's cutoffs are the middle of a smooth edge, and its single points have its search for lower electronic states. The slab's runs have no spin.", "slab": "The slab was cut from the bulk crystal, with 7 atomic layers, of which 4 are Ti. The lowest 3 are held at the bulk's places. A held layer of O covers its back. Its cell has 48 Ti, 36 N, 12 F and 12 O, and one adsorbate on one side, which is 1.08 per nm².", "search": "The learned potential PET-MAD with D3 and another learned potential proposed poses from 208 starts and 48 further moves. DFT took a few steps in 10 trials, and went on to relax 4. The search was for the whole molecule, and didn't look for its reactions, whose products may lie much lower. Starts were put in contact, so a barrier may lie between the gas and a structure here.", "known_errors": "This sort of face wasn't checked against measurements. On others r²SCAN+rVV10 mostly bound small adsorbates too strongly, with mean errors of 23% for atoms, radicals and CO on bare metals, 31% for other molecules there and 41% on bare conducting compounds. Against the RPA on its own structures, on Cu, Ru, Mo and TiN, r²SCAN+rVV10 bound molecules more strongly by 0.42 eV on average (44%, in 38 cases), and atoms and radicals by 0.45 eV (12%, in 17). rev-vdW-DF2 did so by 21% and 13%. In 70 random cases, two searches that were at least as thorough as this one differed by over 0.05 eV in five (by up to 1.2 eV, or about 50%), and in a sixth only one of them found a minimum with the molecule whole. So a lower structure is missed in a few per cent or more. In 25 cases, 1.3 to 2 times the area moved the energy by 0.02 eV on average (1%), and 0.19 at most. On ten metallic faces two more held layers moved CO's and O's energies by 0.06 eV on average (2%), and by 0.13 at most.", "notes": ["The full, ordered layer is an idealised ending."], "adsorption_energy_eV": {"r²SCAN+rVV10": -0.16, "rev-vdW-DF2": -0.12, "vdW-DF2": -0.15}, "agreement": "The 3 functionals agree on the sign. They span 0.04 eV, or 25% of r²SCAN+rVV10's value.", "in_r²SCAN+rVV10": {"geometry": {"about": "A bond here is a distance within 0.4 Å of the sum of two covalent radii, or 0.3 Å with H.", "binding": "No atom of it is within bonding distance of the surface, and it has no ordinary hydrogen bond.", "pair_that_comes_nearest_to_a_bond_ang": {"adsorbate N to surface Ti": 3.5}, "height_of_its_lowest_N_over_the_outermost_F_ang": 2.29, "its_most_changed_bonds_free_and_adsorbed_ang": {"N–H": [[1.013, 1.014], [1.013, 1.013], [1.013, 1.013]]}, "largest_move_in_the_slab_but_for_H_ang": {"F": 0.06}, "shortest_distance_to_its_periodic_images_ang": 8.97}, "parts_of_the_energy_eV": {"straining_the_slab": 0.04, "straining_the_adsorbate": 0.0, "joining_the_two_in_those_shapes": -0.2}, "rVV10's_term_within_the_whole_eV": -0.1, "bader_charges_e": {"net_on_the_adsorbate's_atoms": 0.03}, "dipole_of_the_free_adsorbate_debye": 1.5, "work_function_clean_and_covered_eV": [4.33, 3.73], "d_band_centre_of_the_clean_site_from_the_fermi_level_eV": {"Ti": 0.66}, "vibrations": {"about": "Harmonic and unscaled. The slab is fixed. Modes against the surface are rough, and those under 100 cm⁻¹ aren't listed.", "free_per_cm": [3594, 3594, 3467, 1668, 1667, 1039], "adsorbed_per_cm": [3589, 3587, 3459, 1661, 1661, 1049, 161, 154], "change_of_zero_point_energy_on_adsorption_eV": 0.03}, "other_relaxed_structures": [{"binding": "Its N is bonded to 1 Ti of the surface.", "closest_bonds": ["adsorbate N (which had bonds to 3 H) to surface Ti (which had 3 F and 3 N among its neighbours), 2.49 Å"], "energy_from_the_same_zero_eV": -0.14}], "structure": {"about": "In Å, from the slab's nearest atom, with z along the outward normal.", "cell_ang": [[10.347, 0.0, 0.0], [-5.174, 8.961, 0.0], [0.0, 0.0, 26.0]], "adsorbate": ["N 0.80 1.40 2.37", "H -0.20 1.31 2.54", "H 1.21 0.49 2.55", "H 1.16 2.03 3.08"], "nearest_atoms_of_the_slab": ["F 0.00 0.00 0.00", "F -0.03 3.08 0.08", "F 2.68 1.51 0.08", "F -2.55 1.55 0.15", "F 2.62 -1.44 0.15", "Ti 0.91 1.58 -1.13", "F 2.62 4.54 0.14", "Ti -1.77 0.06 -1.17", "Ti 0.94 -1.51 -1.17", "Ti -1.72 3.00 -1.18"]}}, "as_the_other_functionals_relaxed_it": {"rev-vdW-DF2": {"lattice_longer_by_percent": 0.1, "distance_from_its_N_to_Ti_ang": 3.78}, "vdW-DF2": {"lattice_longer_by_percent": 2.5, "distance_from_its_N_to_Ti_ang": 3.66}}, "orbital_levels_from_the_vacuum_eV": {"about": "An empty level within 1.2 eV of the vacuum is left out.", "r²SCAN+rVV10": {"free_adsorbate": {"highest_filled": -6.49}}}, "runs_below": "They are those on the slab with its adsorbate, and any that ran out of memory. The references' had like inputs, and are left out with their warnings. The first steps were stopped after six on purpose, which the DFT code can call a failure.", "run_times": ["relaxations with a learned potential, and not DFT (112 atoms): 23 s on one shared H100.", "search for poses with the learned potential PET-MAD-S 1.6.0 and D3 (112 atoms): 1,444 s on 16 vCPUs (AMD EPYC).", "r²SCAN+rVV10 first steps from several poses in the DFT code, 3 runs (112 atoms): 462 to 1,020 s each on 8 vCPUs (AMD EPYC).", "r²SCAN+rVV10 relaxation, 3 runs (112 atoms): 312 to 398 s each on 8 vCPUs (AMD EPYC).", "r²SCAN+rVV10 forces at displaced structures, for vibrations, in the DFT code (112 atoms): 1,678 s on 8 vCPUs (AMD EPYC).", "r²SCAN+rVV10 single point, 3 runs (112 atoms): 387 to 531 s each on 8 vCPUs (AMD EPYC).", "rev-vdW-DF2 relaxation (112 atoms): 289 s on 8 vCPUs (AMD EPYC).", "rev-vdW-DF2 single point (112 atoms): 107 s on 8 vCPUs (AMD EPYC).", "vdW-DF2 relaxation (112 atoms): 179 s on 8 vCPUs (AMD EPYC).", "vdW-DF2 single point (112 atoms): 175 s on 8 vCPUs (AMD EPYC)."]}